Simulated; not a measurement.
{"formula": "Ba2SrTeO6", "space_group": "R-3", "property": "point defect", "of": {"defect": "La on Ba's site"}, "method": {"name": "r²SCAN supercell at one k-point, searched from several starting structures in PBEsol, relaxed in VASP, given its energies by single points in our DFT code, corrected for its size, and set against HSE06's band edges", "program": "VASP 6.6.1 for the supercells' structures, with our DFT code for their energies, our DFT code for the band edges and the permittivity, and pydefect 0.10.1 for the correction", "known_error": "Twenty donors' levels were 0.15 eV from measured ones on average, but the seven deeper than 0.1 eV were 0.4 off and the worst 1.4; formation energies were 0.5 eV off for Schottky and Frenkel pairs, nearly all in halides, and a like calculation of neutral oxygen vacancies was 0.8 eV off. All those tests but the oxygen vacancies' had VASP's energies for the supercells, and not our DFT code's. The cells weren't relaxed again in our DFT code, which would usually change the energies only slightly."}, "notes": ["Charges from +1 to −1 were calculated, in a supercell of 60 atoms whose images lie 10.4 Å apart. There, at one mean-value k-point, away from Γ, VASP relaxed twelve defect structures with PBEsol, and then, with r²SCAN, the best at each charge that the defect held. A relaxation stops, often at its first step in the second functional, once it is predicted to gain under 4 meV more in the first or 8 meV in the second, and that gain is counted. One that runs out of steps may have up to 50 meV left. The size correction (after Kumagai and Oba) uses a static permittivity of 15.0 to 19.5 by axis.", "Where La has a partly filled d or f shell, its levels are less sure, since r²SCAN misplaces such a shell.", "The remaining notes are on the crystal's structure and ground state.", "The gap in r²SCAN is typically 20 to 30% too narrow, by our tests."], "caution": "Some of these results are doubtful; see the notes after them.", "values": {"host_band_gap_eV": 5.28, "stable_charges": null, "transition_levels": [{"charges": "+1/0", "above_valence_band_eV": null, "below_conduction_band_eV": null}, {"charges": "0/-1", "above_valence_band_eV": null, "below_conduction_band_eV": null}], "formation_energy_with_fermi_level_at_valence_band_top_eV": {"+1": -2.01, "0": null, "-1": 6.2}, "formation_energy_with_fermi_level_in_mid_gap_eV": 0.63, "growth_for_these_energies": {"favours_the_defect": "most", "chemical_potentials_from_elements_at_0_K_eV": {"La": -6.07, "Ba": -4.24}, "in_equilibrium_with": ["solid Sr₃TeO₆ from the Materials Project", "solid La₂O₂Te from the Materials Project", "solid La₆TeO₁₂ (structure by analogy)", "solid BaLa₂TeO₇ (structure by analogy)"]}, "unpaired_electrons": {"+1": 0, "0": 1, "-1": 0}}, "structure": {"cell": {"a": 6.113, "c": 14.745}, "sites": [["Ba", "6c", 0, 0, 0.2516], ["Sr", "3a", 0, 0, 0], ["Te", "3b", 0, 0, 0.5], ["O", "18f", 0.0399, 0.4721, 0.2422]], "relaxed_in": "r²SCAN", "starting_structure": "a calculated one from the Materials Project"}, "ground_state": {"method": "r²SCAN", "program": "our DFT code", "energy_above_hull_meV_per_atom": 0, "magnetic_order": "none"}, "notes_on_the_results": {"notes": ["Aligned by the mean electrostatic potential, HSE06's valence-band top lies 0.80 eV below r²SCAN's, and its conduction-band bottom 0.24 eV above r²SCAN's, whose gap is 4.24 eV with the supercell's settings. These values leave out spin–orbit coupling, which hardly changes the ground state's gap. Unless it is said below, a deep level stays put while those edges move, so its depth changes by that edge's shift.", "The formation energies and levels are from single points in our DFT code with r²SCAN, at the same k-point, on the structures that VASP relaxed: the perfect cell's and the defect's at charges of +1, 0 and −1, and also as the trapped electron distorts it. The elements' energies are our DFT code's too, as the chemical potentials are. The structures, the spins, the orbitals that decide which states count and the relaxation that follows a capture are VASP's. So are r²SCAN's own gap and band edges above.", "The charges' crossing (+1/−1) lies 4.10 eV above the valence-band top.", "At a charge of +1, it has 9 O at 2.49 to 3.41 Å, where Ba had 12 O at 2.78 to 3.36 Å (of which 3 O are now 3.31 to 3.38 Å away). At a charge of −1, it has 9 O at 2.13 to 3.46 Å, where Ba had 12 O at 2.78 to 3.36 Å (of which 3 O are now 3.23 to 3.31 Å away), and one O atom has moved 1.1 Å towards the defect's site. At a charge of 0 the defect has the localised electron. 26% of its orbital is on one Te, with 63% in all on six O nearby. The Te's 6 bonds to O, of 1.92 to 1.95 Å, lengthen by between 0.10 and 0.13 Å.", "The following capture's numbers are only for information, and aren't settled, since the energy of one of its two charges isn't. At a charge of 0 the defect can capture a hole from the valence-band top, which frees 3.82 eV. The atoms then move, by 2.4 amu^½ Å in mass-weighted distance, and give 1.51 eV to phonons, so the emission peaks at 2.31 eV. Of that relaxation, 0.37 eV is the correction for the cell's size, mostly for the ions' polarisation beyond it. The motion and its forces are only those within the cell. By the forces that set off that motion, the phonons' mean energy is 70 meV, and so the Huang–Rhys factor is 22. That makes the band 0.77 eV wide at half its height in the cold, and 0.82 eV at 300 K. The two states' parabolas cross 0.88 eV up, which is the classical barrier to capture without light. Any error in HSE06's gap passes into these energies.", "At a charge of 0 the electron is loosely trapped. In our tests such ones came out up to 1.1 eV deeper than in HSE06, so that charge's energy and levels aren't settled.", "These numbers aren't settled, and are only for information. The charges that came out stable are +1, 0 and −1. With the Fermi level at the valence-band top, the formation energy came out at 1.82 eV at a charge of 0. A localised carrier's energy is from an orbital of the distorted cell without it, and moves with its band edge from r²SCAN to HSE06. Counted from the valence-band top, the runs put the level (+1/0) at 3.83 eV and the level (0/−1) at 4.38 eV.", "O₂ is taken as no richer than at 1000 K and 1 bar, and all else is at 0 K. With the Fermi level less than 2.01 eV above the valence-band top its energy is below zero, so it would form until it had pushed the Fermi level back.", "Only the nearest neighbours are listed, so longer bonds may be left out. HSE06 often makes so wide a gap too narrow, by a few tenths of an eV or, in the widest, by over 2 eV, so levels may lie further from one edge or both than is given, and one just inside the true gap may be missed. The edges' error also passes into the formation energies of charged states, and of those with a shallow or localised carrier."]}, "run_times": {"this_property": ["Our DFT code, r²SCAN single point, 6 runs: from 6 s (10 atoms, 4×4×4 k-mesh) to 38 s (60 atoms, 1 k-point, charged cell) on 4 vCPUs, summing to 2.2 min.", "Our DFT code, HSE06 single point with band energies (10 atoms, 3×3×3 k-mesh, bands at 4 k-points): 30 s on 16 vCPUs (AMD EPYC).", "Our DFT code, r²SCAN single point with band energies, 2 runs (10 atoms, 5×5×5 k-mesh): 5 s (bands at 16 k-points) and 7 s (bands at 4 k-points) on 4 vCPUs.", "Our DFT code, r²SCAN DFPT Γ-point phonons, permittivity and Born charges with their ground state (10 atoms, 4×4×4 k-mesh, further k-points of its own for the field's response): 24 s on 16 vCPUs (AMD EPYC).", "pydefect, finite-size charge corrections, 19 runs: 2 to 7 s each on 4 vCPUs, summing to 51 s.", "Its runs, timed or not, include those on the perfect crystal, and any on an element, but not those behind its hull of competing phases."]}}